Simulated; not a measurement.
{"formula": "C", "space_group": "R-3m", "property": "Raman spectrum", "method": {"name": "harmonic modes at Γ, from force constants by displacements in r²SCAN+rVV10", "program": "The DFT code, with our own scripts for the modes and their symmetries", "known_error": "In our tests on 8 metals, half of 23 measured Raman lines were met within 2.1%, but three were 13 to 15% off."}, "notes": ["Only a few kinds of bond are examined in naming a mode's motion, so it may also stretch others.", "The lines' areas aren't calculated.", "A negative frequency is an imaginary one.", "The k-points can move a metal's low modes far: in our tests a denser mesh raised one by half in one metal, and made a large imaginary one real in another.", "Wavevectors q are in the reciprocal axes of the conventional cell."], "caution": "Some of these results are doubtful; see the notes after them.", "structure": {"cell": {"a": 2.455, "c": 20.621}, "sites": [["C", "6c", 0, 0, 0.0811], ["C", "6c", 0, 0, 0.2523]], "relaxed_in": "r²SCAN+rVV10", "starting_structure": "a calculated one from the Materials Project"}, "values": {"lines_allowed_by_symmetry": 4, "strongest_line_cm-1": null, "strongest_line_percent_of_area": null, "strongest_line_efficiency_1e-9_per_cm_per_sr": null, "total_efficiency_1e-9_per_cm_per_sr": null, "lines": [{"frequency_cm-1": -12, "symmetry": "Eg"}, {"frequency_cm-1": 132, "symmetry": "A1g"}, {"frequency_cm-1": 884, "symmetry": "A1g"}, {"frequency_cm-1": 1589, "symmetry": "Eg", "kinetic_energy_and_motion": "stretches C–C"}], "optical_modes_by_where_symmetry_allows_them": {"Raman": "2A1g + 2Eg", "infrared": "A2u + Eu"}}, "ground_state": {"method": "r²SCAN+rVV10", "program": "dft", "energy_above_hull_meV_per_atom": 6, "magnetic_order": "none"}, "notes_on_the_results": {"notes": ["In r²SCAN+rVV10 the crystal has no gap, so any laser would be in resonance.", "The lowest frequency is too near zero to tell whether the crystal would distort, since for such a vibration a real one under 37 cm⁻¹ can't be told from an imaginary one.", "Its harmonic spectrum, by frozen waves, has a mode of 34i cm⁻¹ at q = (0, 0, 3/2), so the crystal may distort at 0 K, and all of this is for the undistorted structure.", "The remaining notes are on the crystal's structure and ground state.", "The crystal's relaxation moved far from the starting structure.", "Another structure of this formula, a measured one (COD 1200018) in space group R-3m too but with its atoms arranged differently, lies 6 meV per atom below the crystal.", "The ground state's bands, in r²SCAN+rVV10, touch or overlap only slightly, and that functional can close a real gap."]}, "run_times": {"this_property": ["r²SCAN+rVV10 finite-difference Γ-point phonons with their ground state (4 atoms, 6,272 k-points): 43 s on 16 vCPUs (AMD EPYC)."]}}